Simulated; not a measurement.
{"formula": "GdPS", "space_group": "Pnma", "property": "surface energy and band edges", "of": {"face": "(0 0 1)", "termination": "S, with S at 0.10 Å and Gd at 0.70 Å beneath it as cut"}, "method": {"name": "r²SCAN on a slab, with HSE06 for the band edges that are marked so", "program": "dft", "known_error": "Magnets with a gap are untested, and on ten faces of other crystals ionisation energies were on average 0.8 eV too low in r²SCAN and 0.4 eV off in HSE06, and up to 1.7 and 1.1 too low."}, "notes": ["Those differ slightly, which adds to the error of any difference between the runs, and can by itself fail a check.", "The slab was started in the crystal's magnetic order, and no other was tried at the face.", "The moments are sizes, for each element's outermost atoms, however deep those lie. Each is within a sphere whose radius is about 0.4 of its atom's shortest bond, so a change in that bond at the face changes the value by that alone.", "The cut breaks 13.6 Gd–S (2.85 to 2.91 Å) bonds per nm², for the two new faces together.", "The slab's atoms weren't shaken in DFT, so any distortion that orders the orbitals at the face may have been missed. In our tests with a U on six faces whose ions have a choice of orbitals, shaking lowered two surface energies, by 12 and 23%.", "The slab is bare and stoichiometric. A learned potential (PET-OMat, with Tb for Gd) chose its cut and starting positions, from which r²SCAN relaxed it, with its middle held. A reconstruction may have been missed.", "The remaining notes are on the crystal's structure and ground state.", "r²SCAN can choose the wrong magnetic order, or give one to a crystal that really has none."], "caution": "The crystal's structure or ground state is in some doubt; see the notes after the results.", "structure": {"cell": {"a": 5.442, "b": 5.391, "c": 16.828}, "sites": [["Gd", "4c", 0.0133, 0.25, 0.1475], ["Gd", "4c", 0.4852, 0.25, 0.8621], ["P", "8d", 0.2011, 0.5408, 0.9971], ["S", "4c", 0.0096, 0.25, 0.317], ["S", "4c", 0.4865, 0.25, 0.6889]], "relaxed_in": "r²SCAN", "starting_structure": "a measured one from the Crystallography Open Database", "slab": {"atoms": 96, "thickness_A": 33.7, "surface_cell": {"a": 7.66, "b": 7.66, "gamma": 90.5}}}, "values": {"surface_energy_J_per_m2": 0.53, "ionisation_energy_eV": 5.58, "electron_affinity_eV": 4.96, "ionisation_energy_hse06_eV": 5.8, "electron_affinity_hse06_eV": 4.86, "gap_at_face_eV": 0.63, "tensile_surface_stress_averaged_over_directions_N_per_m": 2.8, "outer_atoms_move_out_from_slab_middle_A": {"S": 0.05}, "moment_within_spheres_of_topmost_atoms_μB": {"Gd": 6.98}, "their_moment_within_spheres_in_the_crystal_μB": {"Gd": 6.98}}, "ground_state": {"method": "r²SCAN", "program": "dft", "energy_above_hull_meV_per_atom": 0, "magnetic_order": "antiferromagnetic"}, "notes_on_the_results": {"notes": ["The remaining notes are on the crystal's structure and ground state.", "Learned potentials relaxed some other structures of this formula and put them higher, and DFT didn't calculate them, so one may still be lower.", "At its size, the gap in r²SCAN is typically 20 to 40% too narrow, by our tests, and can be under half the real one."]}, "run_times": {"this_property": ["The learned potential PET-OMat, first guess at the structure, which DFT may not use (48 atoms): 10 s on 4 vCPUs (Intel Xeon).", "The learned potential PET-OMat, screening and relaxations of candidate slabs, 4 runs: from 84 s (at most 96 atoms, 1 face) to 3.6 min (at most 200 atoms, 6 faces) on 16 vCPUs, summing to 9.4 min.", "r²SCAN relaxation in a fixed cell, 5 runs (spin-polarised, cell with vacuum): from 61 s (48 atoms, 9 k-points, 5 steps) to 6.4 min (144 atoms, 6 k-points, 5 steps) on 16 vCPUs, summing to 16 min.", "r²SCAN relaxation in a fixed cell, 2 runs (144 atoms, spin-polarised, cell with vacuum, 6 steps): 3.7 min (6 k-points) and 9.3 min (12 k-points) on 32 vCPUs (AMD EPYC).", "r²SCAN single point, 12 runs (spin-polarised): from 31 s (48 atoms, 9 k-points, cell with vacuum) to 5.1 min (48 atoms, 288 k-points) on 16 vCPUs, summing to 24 min.", "r²SCAN single point (144 atoms, 24 k-points, spin-polarised, cell with vacuum): 12 min on 32 vCPUs (AMD EPYC).", "r²SCAN single point with band energies, 4 runs (spin-polarised): from 14 s (48 atoms, 8 k-points, bands at 1 k-point) to 12 min (144 atoms, 6 k-points, bands at 10 k-points, cell with vacuum) on 16 vCPUs, summing to 21 min.", "r²SCAN single point with band energies (144 atoms, 24 k-points, bands at 14 k-points, spin-polarised, cell with vacuum): 36 min on 32 vCPUs (Intel Xeon).", "HSE06 single point with band energies (48 atoms, 9 k-points, bands at 3 k-points, spin-polarised): 2.1 min on 32 vCPUs (AMD EPYC).", "PBEsol+U single point, 2 runs (48 atoms, 4 k-points, spin-polarised): 30 to 32 s each on 4 vCPUs (AMD EPYC).", "PBEsol+U search for the lowest filling of the orbitals (48 atoms, 4 k-points, spin-polarised, light settings): 2.5 min on 4 vCPUs (AMD EPYC).", "HSE06 single point with band energies (48 atoms, 9 k-points, bands at 3 k-points, spin-polarised): 30 min on 32 vCPUs (AMD EPYC).", "HSE06 single point, 2 runs (spin-polarised, cell with vacuum): 6.0 min (48 atoms, 9 k-points) and 11 min (96 atoms, 2 k-points) on 16 vCPUs (AMD EPYC).", "HSE06 single point (96 atoms, 4 k-points, spin-polarised, cell with vacuum): 15 min on 32 vCPUs (Intel Xeon).", "Together these used 81 vCPU-hours.", "These runs were for 3 cuts of its faces together."]}}